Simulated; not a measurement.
{"formula": "RaYAuSe3", "space_group": "Cmcm", "property": "Mössbauer parameters", "of": {"nucleus": "197Au"}, "method": {"name": "r²SCAN+rVV10", "program": "dft", "known_error": "Those of linear gold(I) were 11 to 38% too small, and those of square-planar gold(III) up to 1.9 mm/s off, most of all where the measured one is near zero."}, "notes": ["Spin–orbit coupling is left out, which can move the gradients at and beside Au. In our tests it moved some heavy elements' by next to nothing, and Bi's in Bi₂Se₃ by over half.", "The remaining notes are on the crystal's structure and ground state.", "Nearly all the compounds of Ra from which the hull is built are copies of like elements' compounds, so a missing competing phase is likelier than usual.", "The gap in r²SCAN+rVV10 is typically 20 to 30% too narrow, by our tests."], "structure": {"cell": {"a": 4.251, "b": 14.385, "c": 10.716}, "sites": [["Ra", "4c", 0, 0.2498, 0.25], ["Y", "4a", 0, 0, 0], ["Au", "4c", 0, 0.5389, 0.25], ["Se", "4c", 0, 0.9264, 0.25], ["Se", "8f", 0, 0.3648, 0.5461]], "relaxed_in": "r²SCAN+rVV10", "starting_structure": "a guess, made by putting other elements into another crystal's structure, with its cell estimated from like compounds, by learned potentials and a fit to DFT's volumes"}, "values": {"sites": {"Au": {"isomer_shift_mm_per_s": null, "quadrupole_splitting_mm_per_s": -0.96, "Vzz_1e21_V_per_m2": -8.33, "asymmetry": 0.75, "Vzz_axis": "along c"}}}, "ground_state": {"method": "r²SCAN+rVV10", "program": "dft", "energy_above_hull_meV_per_atom": 5, "magnetic_order": "none"}, "notes_on_the_results": {"notes": ["The parameters are for atoms at rest. Velocities are for the γ ray of 77.3 keV. The splitting has the sign of eQVzz, for the ground level's tabulated quadrupole moment Q of +547 mb (Stone, IAEA, INDC(NDS)-0833, 2021).", "At Au the isomer shift comes out as −1.16 mm/s.", "By Löwdin's projections in the DFT code, Au's d orbitals hold 9.73 electrons, and dxy + dx²−y² − (dxz + dyz)/2 − dz² is +0.02, with z along the axis of Vzz. These counts move charge from anions to cations, so they compare only between sites with like neighbours, and to about 0.03 electron. A positive imbalance makes Vzz more positive, but uneven p orbitals, which aren't counted, often outweigh it.", "The isomer shift is against a source in Pt, from the density at the nucleus by a straight line that is fitted to the measured shifts of 12 sites. It misses those by nearly a fifth of their range, so the shift isn't given as a value."]}, "run_times": {"this_property": ["r²SCAN+rVV10 single point with electric field gradients (12 atoms, 144 k-points): 19 s on 4 vCPUs (Intel Xeon).", "r²SCAN+rVV10 single point (12 atoms, 144 k-points): 78 s on 4 vCPUs (Intel Xeon).", "Together these used 6.5 vCPU-minutes."]}}